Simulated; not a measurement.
{"formula": "Cu3MnSe2S2", "space_group": "Cmm2", "property": "magnetic ground state among collinear orders", "method": {"name": "r²SCAN", "program": "dft", "known_error": "On insulators without a U in our tests, it told rightly whether a magnet has a net moment or is an antiferromagnet in 124 of 135, missed measured ordered moments by 0.4 μB on average, and gave an order to 9 of 22 that really have none. Its competing phases and elements may have used one too. Put on one zero, their energies agreed within 0.13 meV per atom in nine of ten, but about one magnetic run in fifty ended in another state."}, "notes": ["The moments are spins alone, and a site's is that within a sphere whose radius is about 0.4 of its atom's shortest bond.", "A label such as Cu1 counts that element's sites, in the structure's order."], "caution": "Some of these results are doubtful; see the notes after them.", "values": {"magnetic_order": "antiferromagnetic", "kind_of_order_is_decided_in_this_method": true, "net_moment_μB_per_formula_unit": 0.0, "site_moments_μB": {"Cu1": [0.1, -0.1], "Cu2": [0.1, -0.1, 0.0], "Mn": [2.59, -2.59], "Se": [0.08, -0.08], "S": [0.07, -0.07]}, "list_of_orders": [{"order": "the ground state's order (spins opposed in 1/3 of the Mn–Mn pairs at 5.50 Å)", "energy_meV_per_magnetic_atom": -4.5}, {"order": "spins opposed in 1/6 of the Mn–Mn pairs at 5.50 Å", "energy_meV_per_magnetic_atom": -0.2}, {"order": "parallel spins", "energy_meV_per_magnetic_atom": 0}, {"order": "spins opposed in 2/3 of the Mn–Mn pairs at 5.50 Å", "energy_meV_per_magnetic_atom": 4.3}, {"order": "spins opposed in all of the Mn–Mn pairs at 5.50 Å", "energy_meV_per_magnetic_atom": 30}]}, "structure": {"cell": {"a": 7.626, "b": 7.935, "c": 5.511}, "sites": [["Cu", "2a", 0, 0, 0], ["Cu", "4c", 0.25, 0.25, 0.4804], ["Mn", "2a", 0, 0, 0.4924], ["Se", "4d", 0.2503, 0, 0.7342], ["S", "4e", 0, 0.2244, 0.2602]], "relaxed_in": "r²SCAN", "starting_structure": "a calculated one, made by putting other elements into a structure from the Materials Project or the Crystallography Open Database and relaxing it with the learned potential PET-OMat"}, "ground_state": {"method": "r²SCAN", "program": "dft", "energy_above_hull_meV_per_atom": 45}, "notes_on_the_results": {"notes": ["By their coarse meshes of k-points, the list's energies can be several meV off.", "Spins are opposed in 1/3 of the Mn–Mn pairs at 5.51 Å and in all at 7.63 Å. The spins form alternating (110) layers, 5.5 Å apart.", "This is the lowest state found from 14 collinear starts. The list's distances and energies, per Mn, are from rougher runs with fewer k-points, on the structure relaxed from parallel spins. With the two compared states relaxed and with the full k-points, this state lies 6.9 meV per Mn below parallel spins. The list leaves out the state without moments, which lies at +1085.", "In its magnetic order, a distortion strains the crystal by up to 0.2%, which is averaged out in the structure that is given.", "Calculated moments can open a gap as narrow as this crystal's in one that is really a metal, as r²SCAN's do in TaSe₂, though a real gap may also be wider."]}}